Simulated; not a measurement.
{"formula": "RbSmO2", "space_group": "R-3m", "property": "Seebeck coefficient against doping and temperature", "of": {"carriers": "holes"}, "method": {"name": "Boltzmann equation at a constant relaxation time, on HSE06's bands without spin–orbit coupling, as our own script fitted them to its levels and r²SCAN's", "program": "Our DFT code and BoltzTraP2 26.3.1", "known_error": "In our only tests with gaps over 1 eV in r²SCAN, on three oxides and TiCoSb, whose gaps reach 2.2 eV, it fell short of all 14 measured coefficients, typically by a third. Those tests were with spin–orbit coupling."}, "notes": ["BoltzTraP2 interpolated the bands from 340 k-points that symmetry leaves distinct, and misses further points near the edges by about 2 meV.", "Each mass is that of one parabolic band with as many holes and the same conductivity or Seebeck coefficient.", "The values without an axis are for grains of all orientations side by side.", "While one sign of carrier conducts, the coefficient depends on how the relaxation time changes with energy, and not on its length. The second set of values has scattering in proportion to the density of states, which in doped crystals missed measurements by more, nearly always falling short, and sometimes had the wrong sign.", "Doping only moves the Fermi level in the static crystal's bands, which is crude at 10²¹ per cm³. Phonon drag and polarons are left out, and whether the crystal can be so doped or so heated isn't calculated.", "The remaining notes are on the crystal's structure and ground state.", "Sm is calculated as trivalent, with its 4f electrons held in the core, so their moment and levels are left out. Its PAW file is pslibrary's, regenerated with an added f projector that was set by agreement with VASP.", "Sm's empty 4f level may really lie below the conduction band, and narrow the gap.", "The gap in r²SCAN is usually too narrow, unless a real 4f level lies inside it."], "caution": "Some of these results are doubtful; see the notes after them.", "structure": {"cell": {"a": 3.582, "c": 19.619}, "sites": [["Rb", "3a", 0, 0, 0], ["Sm", "3b", 0, 0, 0.5], ["O", "6c", 0, 0, 0.2267]], "relaxed_in": "r²SCAN", "starting_structure": "a measured one from the Crystallography Open Database"}, "values": {"net_doping_per_cm3": [1e+18, 1e+19, 1e+20, 1e+21], "seebeck_coefficient_microvolt_per_K": {"300 K": [782, 584, 387, 201], "600 K": [872, 674, 476, 280], "900 K": [914, 716, 518, 320]}, "seebeck_coefficient_with_scattering_by_density_of_states_microvolt_per_K": {"300 K": [683, 485, 292, 125], "600 K": [810, 612, 414, 225], "900 K": [886, 688, 490, 297]}, "seebeck_coefficient_by_axis_microvolt_per_K": {"a": {"300 K": [780, 582, 385, 199], "600 K": [872, 674, 476, 281], "900 K": [917, 719, 520, 323]}, "c": {"300 K": [791, 593, 395, 206], "600 K": [873, 675, 477, 280], "900 K": [905, 706, 508, 310]}}, "conductivity_over_relaxation_time_1e18_per_ohm_m_s": {"300 K": [0.012, 0.12, 1.2, 11], "600 K": [0.0086, 0.086, 0.85, 8.2], "900 K": [0.0068, 0.068, 0.68, 6.6]}, "conductivity_over_relaxation_time_by_axis_1e18_per_ohm_m_s": {"a": {"300 K": [0.015, 0.15, 1.4, 13], "600 K": [0.0099, 0.099, 0.99, 9.5], "900 K": [0.0079, 0.079, 0.79, 7.7]}, "c": {"300 K": [0.0082, 0.082, 0.82, 7.7], "600 K": [0.0059, 0.059, 0.59, 5.7], "900 K": [0.0046, 0.046, 0.46, 4.5]}}, "fermi_level_below_the_valence_band_top_eV": {"300 K": [-0.16, -0.1, -0.04, 0.02], "600 K": [-0.4, -0.28, -0.16, -0.04], "900 K": [-0.66, -0.48, -0.3, -0.12]}, "conductivity_mass_in_electron_masses": {"300 K": [2.3, 2.3, 2.3, 2.5], "600 K": [3.3, 3.3, 3.3, 3.4], "900 K": [4.1, 4.1, 4.2, 4.3]}, "seebeck_mass_in_electron_masses": {"300 K": [9.4, 9.4, 9.4, 9.7], "600 K": [9.4, 9.4, 9.4, 9.4], "900 K": [8.7, 8.7, 8.7, 8.6]}, "highest_power_factor_over_relaxation_time_1e10_W_per_m_K2_s": {"300 K": 46, "600 K": 65, "900 K": 68}, "doping_at_that_power_factor_per_cm3": {"300 K": 1e+21, "600 K": 1e+21, "900 K": 1e+21}, "seebeck_coefficient_at_that_power_factor_microvolt_per_K": {"300 K": 201, "600 K": 280, "900 K": 320}, "gap_of_these_bands_eV": 4.93}, "ground_state": {"method": "r²SCAN", "program": "our DFT code", "energy_above_hull_meV_per_atom": 0, "magnetic_order_without_4f_moments": "none"}, "notes_on_the_results": {"notes": ["The bands are r²SCAN's, corrected by a fit to HSE06's own levels at 60 k-points. Near the edges the fit misses a point that is left out of it by about 1 meV, on average.", "The bands have a gap of 4.93 eV, against a gap of 3.93 eV in r²SCAN. The 4f electrons of Sm are held in the core. That leaves out their moments, which would scatter the carriers, and their levels, which may lie in the gap and trap them.", "Within 0.3 eV of their top, the valence bands have maxima at Γ (one valley, shared by 2 bands), at a point near k = (0.28, 0.01, 1.02) (6 valleys, 0.02 eV lower), at the zone-boundary point k = (0, 0.5, 1) (3 valleys, 0.13 eV lower) and at Γ (one valley, 0.15 eV lower). Here k is in the reciprocal axes of the conventional cell. Valleys with a barrier of under 15 meV between them count as one.", "These bands leave out spin–orbit coupling, which our DFT code can't give with the PAW files that we made to hold 4f in the core. It would change the coefficient wherever it splits or moves a band's edge, and may well split the holes', which several bands share. In VASP's r²SCAN, the bands have a gap of 3.90 eV with it, and a gap of 3.95 eV without.", "The highest power factor is sought among the dopings of 10¹⁷ to 10²¹ per cm³ that give the coefficient the carriers' own sign, and leave the Fermi level within 0.5 eV of the gap. At 300, 600 and 900 K it is still rising at one of those limits."]}, "run_times": {"this_property": ["Our DFT code, r²SCAN single point with band energies, 5 runs (4 atoms, 196 k-points): from 4 s (bands at 71 k-points) to 7 s (bands at 245 k-points) on 4 vCPUs (AMD EPYC), summing to 26 s.", "Gaussian-process model of a hybrid's correction to the bands, 3 runs: 1 to 2 s each on 4 vCPUs (AMD EPYC), summing to 5 s.", "Our DFT code, HSE06 single point with band energies, 2 runs (4 atoms, 81 k-points, light settings): 60 s (bands at 20 k-points) and 1.8 min (bands at 28 k-points) on 16 vCPUs (AMD EPYC).", "BoltzTraP2, band interpolation and Boltzmann transport (4 atoms, 5 bands, 340 irreducible k-points): 7 s on 4 vCPUs (AMD EPYC).", "BoltzTraP2, band interpolation and search for valleys (4 atoms, 5 bands, 340 irreducible k-points): 5 s on 4 vCPUs (AMD EPYC).", "Together these used 47 vCPU-minutes."]}}